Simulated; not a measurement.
{"material": "amorphous Ho₀.₆Al₀.₄O₁.₅ on 3C-SiC", "family": "amorphous insulators on silicon, germanium and other cubic channels", "design": {"channel": "3C-SiC", "host": "Ho", "guest": "Al", "share": 0.4, "nitrogen": 0}, "what": "one periodic stack of amorphous Ho₀.₆Al₀.₄O₁.₅ and 3C-SiC(001), with two interfaces", "formula": "Al14Ho20C60O71Si70", "method": "A stack is periodic, with two abrupt interfaces on 3C-SiC(001), and has no native oxide, interlayer, hydrogen or fixed charge. Both of the channel's faces end in Si. The insulator has just enough extra anions to take the electrons of the faces' cut bonds. The insulator was melted and quenched between the faces by the learned potential PET-MAD, with every mass set to 25 u, under restraints that keep the channel whole, its back bonds free of anions, the anions apart and the film unpolarised. Then r²SCAN relaxed it for up to about eight steps at one k-point, with the channel's inner planes held, and lined up the two sides by the potentials at their atoms. The insulator's edges are medians over 6 cells of the glass alone, which PET-MAD quenched and r²SCAN relaxed. They are from PBE0 with 1/ε∞ of exact exchange, in one snapshot of PET-MAD's zero-point and 300 K vibrations. The channel's edges are HSE06's at r²SCAN's lattice, with the valence edge raised as spin–orbit coupling raises r²SCAN's. The code is our DFT code, but for the channel's lattice and spin–orbit shift and the glass's ε∞, which are VASP's.", "check_against_measurements": {"summary": "This method failed its check, against internal photoemission from one group on 12 channels and photoemission from seven groups on silicon. Between channels, a change in the insulator's conduction edge over the channel's valence edge was 0.68 eV off (root mean square), where 0.5 was allowed and predicting no change gives 0.70. A change of insulator was 0.69 eV off for electrons, against 0.64, and 0.87 for holes, against 0.92. Without silica, both were about twice as far off as predicting no change. Against internal photoemission, the conduction edges of insulators other than silica lay 0.5 eV too low on silicon, on average, and 0.5 eV too high on germanium. Barriers for holes were 0.7 eV too high on average, and Al₂O₃'s and HfO₂'s on silicon 0.9 to 2.3 eV too high. Nine of the alloy channels weren't compared, SiGe among them. The channel's gap, which the barrier for electrons subtracts, is unchecked, as are the density, the permittivity and the bonds.", "properties": {}}, "known_limit": "Where our DFT code holds a lanthanide's 4f shell in the core, it uses pslibrary's PAW files with an added f projector. That projector was set by agreement with VASP, so a repeat in VASP isn't wholly independent.", "caveats": ["The potential feels no long-range field, and it sets where the ions near the interface end up, and so the interface's dipole. Melting eight pairs again in r²SCAN moved their mean barriers by up to 0.7 eV, and the standard errors leave that out.", "A stack has a gap if r²SCAN gives it over 0.3 eV at its one k-point. The others are averaged in, and the mean is unsound if they are the majority.", "The learned potential treated Ho as Y. DFT has Ho with its 4f shell in the core, so the edges leave out any 4f levels.", "By our own rule, a cell is partly crystallised if its cations' strongest Bragg peak is over half a perfect crystal's. Glassy ones have 0.15 to 0.4 of it, and some lie between.", "The hybrid's gaps of these glasses can miss those of real films by about 2 eV either way. Silica's is 9.9 eV against a measured 8.9 (Afanas'ev and Stesmans, 2000)."], "this_stack": {"electron_barrier_ev": 2.79, "hole_barrier_ev": 1.133, "r2scan_gap_at_one_k_point_ev": 2.291}, "mean_of_all_stacks": {"electron_barrier_ev": 2.908, "hole_barrier_ev": 1.012, "percent_with_a_gap": 100.0}, "partly_crystallised": false, "strongest_bragg_peak_of_the_cations": 0.301, "mean_atom_of_the_channel_faces": {"bonds_to_insulator_anions": 2.05, "bonds_to_insulator_cations": 0.0, "bonds_along_the_face": 0.0, "share_with_under_four_bonds": 0.0}, "largest_force_left_ev_angstrom": 0.106, "quench_ps": 13.8, "structure_from_learned_potential": {"lattice_angstrom": [[8.708, 4.354, 0.0], [-4.354, 8.708, 0.0], [0.0, 0.0, 30.075]], "sites_fractional": [["Si", 0.9827, 0.9931, 0.4292], ["Si", 0.2654, 0.0921, 0.4449], ["Si", 0.1743, 0.3937, 0.4346], ["Si", 0.5284, 0.5173, 0.4398], ["Si", 0.3978, 0.8005, 0.4459], ["Si", 0.706, 0.9004, 0.4276], ["Si", 0.6192, 0.2027, 0.435], ["Si", 0.8938, 0.2967, 0.4256], ["Si", 0.8139, 0.6047, 0.427], ["Si", 0.0902, 0.696, 0.4283], ["C", 0.245, 0.2454, 0.4029], ["C", 0.3472, 0.9515, 0.4065], ["C", 0.4515, 0.6532, 0.4032], ["C", 0.5509, 0.3544, 0.403], ["C", 0.6503, 0.0538, 0.3967], ["C", 0.7542, 0.7511, 0.3936], ["C", 0.8496, 0.4504, 0.3937], ["C", 0.9458, 0.1458, 0.3942], ["C", 0.0446, 0.8476, 0.395], ["C", 0.1465, 0.5436, 0.3967], ["Si", 0.1009, 0.1978, 0.3614], ["Si", 0.2021, 0.9005, 0.3634], ["Si", 0.303, 0.5989, 0.3636], ["Si", 0.3981, 0.2999, 0.3651], ["Si", 0.4946, 0.001, 0.3642], ["Si", 0.5968, 0.7007, 0.362], ["Si", 0.6959, 0.4007, 0.3609], ["Si", 0.7968, 0.0992, 0.3592], ["Si", 0.9004, 0.8, 0.3585], ["Si", 0.0007, 0.4988, 0.3592], ["C", 0.15, 0.05, 0.3257], ["C", 0.45, 0.15, 0.3257], ["C", 0.35, 0.45, 0.3257], ["C", 0.65, 0.55, 0.3257], ["C", 0.55, 0.85, 0.3257], ["C", 0.85, 0.95, 0.3257], ["C", 0.75, 0.25, 0.3257], ["C", 0.05, 0.35, 0.3257], ["C", 0.95, 0.65, 0.3257], ["C", 0.25, 0.75, 0.3257], ["Si", 0.0, 0.0, 0.2896], ["Si", 0.3, 0.1, 0.2896], ["Si", 0.2, 0.4, 0.2896], ["Si", 0.5, 0.5, 0.2896], ["Si", 0.4, 0.8, 0.2896], ["Si", 0.7, 0.9, 0.2896], ["Si", 0.6, 0.2, 0.2896], ["Si", 0.9, 0.3, 0.2896], ["Si", 0.8, 0.6, 0.2896], ["Si", 0.1, 0.7, 0.2896], ["C", 0.25, 0.25, 0.2534], ["C", 0.35, 0.95, 0.2534], ["C", 0.45, 0.65, 0.2534], ["C", 0.55, 0.35, 0.2534], ["C", 0.65, 0.05, 0.2534], ["C", 0.75, 0.75, 0.2534], ["C", 0.85, 0.45, 0.2534], ["C", 0.95, 0.15, 0.2534], ["C", 0.05, 0.85, 0.2534], ["C", 0.15, 0.55, 0.2534], ["Si", 0.1, 0.2, 0.2172], ["Si", 0.2, 0.9, 0.2172], ["Si", 0.3, 0.6, 0.2172], ["Si", 0.4, 0.3, 0.2172], ["Si", 0.5, 1.0, 0.2172], ["Si", 0.6, 0.7, 0.2172], ["Si", 0.7, 0.4, 0.2172], ["Si", 0.8, 0.1, 0.2172], ["Si", 0.9, 0.8, 0.2172], ["Si", 1.0, 0.5, 0.2172], ["C", 0.15, 0.05, 0.181], ["C", 0.45, 0.15, 0.181], ["C", 0.35, 0.45, 0.181], ["C", 0.65, 0.55, 0.181], ["C", 0.55, 0.85, 0.181], ["C", 0.85, 0.95, 0.181], ["C", 0.75, 0.25, 0.181], ["C", 0.05, 0.35, 0.181], ["C", 0.95, 0.65, 0.181], ["C", 0.25, 0.75, 0.181], ["Si", 0.0, 0.0, 0.1448], ["Si", 0.3, 0.1, 0.1448], ["Si", 0.2, 0.4, 0.1448], ["Si", 0.5, 0.5, 0.1448], ["Si", 0.4, 0.8, 0.1448], ["Si", 0.7, 0.9, 0.1448], ["Si", 0.6, 0.2, 0.1448], ["Si", 0.9, 0.3, 0.1448], ["Si", 0.8, 0.6, 0.1448], ["Si", 0.1, 0.7, 0.1448], ["C", 0.25, 0.25, 0.1086], ["C", 0.35, 0.95, 0.1086], ["C", 0.45, 0.65, 0.1086], ["C", 0.55, 0.35, 0.1086], ["C", 0.65, 0.05, 0.1086], ["C", 0.75, 0.75, 0.1086], ["C", 0.85, 0.45, 0.1086], ["C", 0.95, 0.15, 0.1086], ["C", 0.05, 0.85, 0.1086], ["C", 0.15, 0.55, 0.1086], ["Si", 0.1024, 0.2007, 0.073], ["Si", 0.2003, 0.9002, 0.0745], ["Si", 0.2967, 0.5982, 0.0716], ["Si", 0.3979, 0.3005, 0.0727], ["Si", 0.5026, 0.9988, 0.0725], ["Si", 0.6041, 0.7021, 0.0706], ["Si", 0.7004, 0.4028, 0.073], ["Si", 0.7971, 0.1033, 0.0737], ["Si", 0.8948, 0.8013, 0.0704], ["Si", 0.0028, 0.5013, 0.0695], ["C", 0.1505, 0.0478, 0.0384], ["C", 0.4499, 0.1499, 0.038], ["C", 0.3451, 0.4473, 0.0331], ["C", 0.6532, 0.5493, 0.0347], ["C", 0.5559, 0.8529, 0.0327], ["C", 0.8429, 0.9587, 0.0367], ["C", 0.7487, 0.2535, 0.0376], ["C", 0.0587, 0.3469, 0.0335], ["C", 0.9463, 0.6518, 0.0296], ["C", 0.2501, 0.754, 0.038], ["Si", 0.9938, 0.0146, 0.0047], ["Si", 0.3061, 0.0804, 0.0037], ["Si", 0.2124, 0.3643, 0.9923], ["Si", 0.4994, 0.5032, 0.0018], ["Si", 0.4003, 0.7957, 0.0012], ["Si", 0.6976, 0.9362, 0.9944], ["Si", 0.5933, 0.2165, 0.0027], ["Si", 0.9031, 0.2912, 0.0028], ["Si", 0.7967, 0.5713, 0.991], ["Si", 0.0976, 0.7352, 0.0007], ["O", 0.6042, 0.0711, 0.6814], ["Al", 0.4205, 0.6642, 0.6187], ["O", 0.3526, 0.7347, 0.7438], ["O", 0.2871, 0.9375, 0.819], ["O", 0.465, 0.5243, 0.4897], ["O", 0.8617, 0.4232, 0.9734], ["O", 0.5392, 0.429, 0.8531], ["Al", 0.9903, 0.7939, 0.7692], ["O", 0.5825, 0.8443, 0.4581], ["O", 0.2366, 0.4539, 0.8103], ["O", 0.0187, 0.6236, 0.6381], ["O", 0.765, 0.614, 0.8429], ["O", 0.9078, 0.3695, 0.6858], ["O", 0.0522, 0.9839, 0.8795], ["Ho", 0.7088, 0.1317, 0.5366], ["O", 0.3663, 0.1281, 0.8755], ["O", 0.5382, 0.7669, 0.8361], ["Ho", 0.3388, 0.3532, 0.8676], ["Ho", 0.2393, 0.0604, 0.7573], ["O", 0.2388, 0.4173, 0.4827], ["O", 0.3966, 0.8041, 0.5026], ["O", 0.1361, 0.1977, 0.8316], ["Al", 0.6308, 0.0758, 0.7402], ["O", 0.2647, 0.2393, 0.6577], ["O", 0.057, 0.6984, 0.7252], ["Al", 0.1031, 0.3437, 0.7974], ["O", 0.6986, 0.1738, 0.8316], ["O", 0.7333, 0.6226, 0.9448], ["O", 0.2198, 0.9765, 0.6902], ["O", 0.322, 0.5601, 0.6539], ["O", 0.5451, 0.3593, 0.9742], ["O", 0.7761, 0.6071, 0.571], ["O", 0.0104, 0.5975, 0.8915], ["O", 0.9493, 0.1507, 0.9754], ["Ho", 0.049, 0.3427, 0.5341], ["Al", 0.2085, 0.0489, 0.8595], ["O", 0.3031, 0.7596, 0.5853], ["O", 0.9496, 0.6505, 0.4555], ["Ho", 0.6895, 0.9067, 0.6313], ["O", 0.1414, 0.0402, 0.5959], ["Al", 0.9447, 0.6715, 0.5857], ["O", 0.7454, 0.744, 0.6738], ["O", 0.9387, 0.4168, 0.809], ["O", 0.6858, 0.567, 0.4593], ["Al", 0.9397, 0.2205, 0.7182], ["Ho", 0.6946, 0.3885, 0.8011], ["O", 0.3056, 0.123, 0.497], ["Ho", 0.49, 0.2331, 0.6479], ["Ho", 0.4201, 0.3122, 0.5267], ["O", 0.2623, 0.2111, 0.974], ["Al", 0.713, 0.7769, 0.8118], ["O", 0.4528, 0.649, 0.9737], ["O", 0.6838, 0.3568, 0.6315], ["O", 0.4648, 0.1549, 0.5815], ["O", 0.4864, 0.7895, 0.6542], ["Ho", 0.2589, 0.6186, 0.5285], ["O", 0.7682, 0.2517, 0.4574], ["O", 0.0923, 0.249, 0.7478], ["Al", 0.9647, 0.0253, 0.5796], ["O", 0.0577, 0.7062, 0.8157], ["Ho", 0.5713, 0.7241, 0.7229], ["O", 0.981, 0.1336, 0.6679], ["O", 0.8216, 0.7296, 0.7662], ["Ho", 0.9031, 0.0787, 0.8241], ["O", 0.325, 0.5949, 0.8825], ["O", 0.6327, 0.9134, 0.7687], ["O", 0.6561, 0.5194, 0.742], ["O", 0.4716, 0.1323, 0.766], ["O", 0.8421, 0.9481, 0.4571], ["O", 0.1714, 0.6861, 0.957], ["Al", 0.6714, 0.465, 0.5843], ["O", 0.0477, 0.5882, 0.5442], ["O", 0.7902, 0.1739, 0.7482], ["O", 0.8041, 0.1036, 0.606], ["O", 0.023, 0.9697, 0.7718], ["O", 0.5155, 0.5698, 0.5792], ["Ho", 0.2224, 0.7511, 0.6836], ["O", 0.1999, 0.4206, 0.941], ["Ho", 0.3558, 0.9678, 0.5571], ["Ho", 0.5279, 0.0232, 0.8326], ["O", 0.6481, 0.3438, 0.542], ["O", 0.7584, 0.8765, 0.9497], ["O", 0.9369, 0.1315, 0.5321], ["O", 0.9085, 0.8531, 0.584], ["O", 0.6342, 0.083, 0.9736], ["Ho", 0.5746, 0.616, 0.8903], ["O", 0.0346, 0.8789, 0.9757], ["O", 0.0215, 0.3443, 0.4562], ["O", 0.7953, 0.8961, 0.8475], ["O", 0.5992, 0.9094, 0.5607], ["Ho", 0.1483, 0.4287, 0.6356], ["O", 0.5462, 0.158, 0.48], ["O", 0.35, 0.9396, 0.9753], ["O", 0.2227, 0.7312, 0.4581], ["Al", 0.1738, 0.5775, 0.9139], ["Ho", 0.6154, 0.7146, 0.5259], ["Ho", 0.921, 0.8202, 0.9052], ["O", 0.1124, 0.0331, 0.4588], ["Al", 0.945, 0.5779, 0.8376], ["O", 0.2479, 0.3992, 0.5681], ["Ho", 0.293, 0.6965, 0.8123], ["Al", 0.1542, 0.0958, 0.6523], ["O", 0.9673, 0.3419, 0.5985], ["Ho", 0.8695, 0.5907, 0.7023], ["Al", 0.8534, 0.2648, 0.6362]]}, "structure_after_r2scan": {"lattice_angstrom": [[8.708, 4.354, 0.0], [-4.354, 8.708, 0.0], [0.0, 0.0, 30.075]], "sites_fractional": [["Si", 0.9839, 0.9934, 0.4298], ["Si", 0.2674, 0.0909, 0.4451], ["Si", 0.1762, 0.3927, 0.4351], ["Si", 0.5285, 0.5157, 0.4403], ["Si", 0.3995, 0.7996, 0.4461], ["Si", 0.7069, 0.8994, 0.4284], ["Si", 0.6206, 0.2002, 0.436], ["Si", 0.8953, 0.2968, 0.4265], ["Si", 0.8143, 0.6043, 0.4276], ["Si", 0.0906, 0.6955, 0.4292], ["C", 0.2456, 0.2447, 0.4029], ["C", 0.3481, 0.9508, 0.4067], ["C", 0.4517, 0.6519, 0.4035], ["C", 0.5513, 0.3526, 0.4036], ["C", 0.6512, 0.0527, 0.397], ["C", 0.7548, 0.7505, 0.3939], ["C", 0.8504, 0.45, 0.3942], ["C", 0.9464, 0.146, 0.3945], ["C", 0.0451, 0.8473, 0.3955], ["C", 0.1469, 0.5432, 0.3972], ["Si", 0.1012, 0.1977, 0.3618], ["Si", 0.2022, 0.9004, 0.3639], ["Si", 0.3029, 0.5987, 0.364], ["Si", 0.3984, 0.2994, 0.3654], ["Si", 0.4952, 0.0006, 0.3646], ["Si", 0.5973, 0.7005, 0.3624], ["Si", 0.6965, 0.4004, 0.3615], ["Si", 0.7974, 0.0993, 0.3597], ["Si", 0.9008, 0.7999, 0.359], ["Si", 0.0011, 0.4987, 0.3596], ["C", 0.15, 0.05, 0.3257], ["C", 0.45, 0.15, 0.3257], ["C", 0.35, 0.45, 0.3257], ["C", 0.65, 0.55, 0.3257], ["C", 0.55, 0.85, 0.3257], ["C", 0.85, 0.95, 0.3257], ["C", 0.75, 0.25, 0.3257], ["C", 0.05, 0.35, 0.3257], ["C", 0.95, 0.65, 0.3257], ["C", 0.25, 0.75, 0.3257], ["Si", 0.0, 0.0, 0.2896], ["Si", 0.3, 0.1, 0.2896], ["Si", 0.2, 0.4, 0.2896], ["Si", 0.5, 0.5, 0.2896], ["Si", 0.4, 0.8, 0.2896], ["Si", 0.7, 0.9, 0.2896], ["Si", 0.6, 0.2, 0.2896], ["Si", 0.9, 0.3, 0.2896], ["Si", 0.8, 0.6, 0.2896], ["Si", 0.1, 0.7, 0.2896], ["C", 0.25, 0.25, 0.2534], ["C", 0.35, 0.95, 0.2534], ["C", 0.45, 0.65, 0.2534], ["C", 0.55, 0.35, 0.2534], ["C", 0.65, 0.05, 0.2534], ["C", 0.75, 0.75, 0.2534], ["C", 0.85, 0.45, 0.2534], ["C", 0.95, 0.15, 0.2534], ["C", 0.05, 0.85, 0.2534], ["C", 0.15, 0.55, 0.2534], ["Si", 0.1, 0.2, 0.2172], ["Si", 0.2, 0.9, 0.2172], ["Si", 0.3, 0.6, 0.2172], ["Si", 0.4, 0.3, 0.2172], ["Si", 0.5, 1.0, 0.2172], ["Si", 0.6, 0.7, 0.2172], ["Si", 0.7, 0.4, 0.2172], ["Si", 0.8, 0.1, 0.2172], ["Si", 0.9, 0.8, 0.2172], ["Si", 1.0, 0.5, 0.2172], ["C", 0.15, 0.05, 0.181], ["C", 0.45, 0.15, 0.181], ["C", 0.35, 0.45, 0.181], ["C", 0.65, 0.55, 0.181], ["C", 0.55, 0.85, 0.181], ["C", 0.85, 0.95, 0.181], ["C", 0.75, 0.25, 0.181], ["C", 0.05, 0.35, 0.181], ["C", 0.95, 0.65, 0.181], ["C", 0.25, 0.75, 0.181], ["Si", 0.0, 0.0, 0.1448], ["Si", 0.3, 0.1, 0.1448], ["Si", 0.2, 0.4, 0.1448], ["Si", 0.5, 0.5, 0.1448], ["Si", 0.4, 0.8, 0.1448], ["Si", 0.7, 0.9, 0.1448], ["Si", 0.6, 0.2, 0.1448], ["Si", 0.9, 0.3, 0.1448], ["Si", 0.8, 0.6, 0.1448], ["Si", 0.1, 0.7, 0.1448], ["C", 0.25, 0.25, 0.1086], ["C", 0.35, 0.95, 0.1086], ["C", 0.45, 0.65, 0.1086], ["C", 0.55, 0.35, 0.1086], ["C", 0.65, 0.05, 0.1086], ["C", 0.75, 0.75, 0.1086], ["C", 0.85, 0.45, 0.1086], ["C", 0.95, 0.15, 0.1086], ["C", 0.05, 0.85, 0.1086], ["C", 0.15, 0.55, 0.1086], ["Si", 0.103, 0.2006, 0.0729], ["Si", 0.2003, 0.8997, 0.0744], ["Si", 0.2971, 0.5981, 0.0717], ["Si", 0.398, 0.3002, 0.0726], ["Si", 0.5032, 0.9989, 0.0722], ["Si", 0.6043, 0.7018, 0.0705], ["Si", 0.7007, 0.4027, 0.0729], ["Si", 0.7972, 0.1029, 0.0736], ["Si", 0.8956, 0.8013, 0.0704], ["Si", 0.0028, 0.501, 0.0694], ["C", 0.1511, 0.0476, 0.0387], ["C", 0.4502, 0.1499, 0.0381], ["C", 0.3455, 0.4473, 0.0335], ["C", 0.6538, 0.5493, 0.0349], ["C", 0.5571, 0.8526, 0.033], ["C", 0.844, 0.9583, 0.0371], ["C", 0.7491, 0.2532, 0.0379], ["C", 0.0592, 0.347, 0.0338], ["C", 0.9472, 0.6518, 0.03], ["C", 0.2506, 0.7533, 0.038], ["Si", 0.9947, 0.0142, 0.0051], ["Si", 0.3061, 0.0809, 0.004], ["Si", 0.2135, 0.3653, 0.9928], ["Si", 0.4999, 0.5028, 0.0022], ["Si", 0.4015, 0.7961, 0.0016], ["Si", 0.7003, 0.9348, 0.9946], ["Si", 0.5942, 0.2153, 0.0031], ["Si", 0.9035, 0.2913, 0.0032], ["Si", 0.7981, 0.5722, 0.9916], ["Si", 0.0986, 0.7335, 0.0009], ["O", 0.6126, 0.0614, 0.6811], ["Al", 0.4251, 0.6588, 0.6184], ["O", 0.3705, 0.7227, 0.7462], ["O", 0.2946, 0.9317, 0.8185], ["O", 0.4671, 0.5208, 0.4906], ["O", 0.8624, 0.4235, 0.9742], ["O", 0.5506, 0.427, 0.8538], ["Al", 0.0017, 0.7898, 0.7673], ["O", 0.584, 0.8426, 0.4589], ["O", 0.2459, 0.4436, 0.8131], ["O", 0.0117, 0.6046, 0.6369], ["O", 0.7738, 0.6096, 0.8427], ["O", 0.91, 0.3611, 0.6862], ["O", 0.0619, 0.9763, 0.8807], ["Ho", 0.7131, 0.1251, 0.5376], ["O", 0.3714, 0.1278, 0.8733], ["O", 0.5491, 0.7676, 0.8372], ["Ho", 0.3525, 0.3526, 0.8688], ["Ho", 0.2433, 0.0608, 0.7577], ["O", 0.244, 0.4126, 0.4829], ["O", 0.3983, 0.8005, 0.5027], ["O", 0.1347, 0.185, 0.8298], ["Al", 0.6401, 0.0687, 0.74], ["O", 0.2748, 0.2336, 0.6565], ["O", 0.0682, 0.6983, 0.7224], ["Al", 0.1105, 0.3373, 0.7981], ["O", 0.7038, 0.1665, 0.8307], ["O", 0.7377, 0.6239, 0.945], ["O", 0.2329, 0.9733, 0.6915], ["O", 0.322, 0.5586, 0.6531], ["O", 0.5455, 0.3582, 0.975], ["O", 0.7786, 0.6013, 0.5694], ["O", 0.0204, 0.5997, 0.8896], ["O", 0.9499, 0.1507, 0.9762], ["Ho", 0.0589, 0.3333, 0.5342], ["Al", 0.2142, 0.0439, 0.8589], ["O", 0.3131, 0.7549, 0.584], ["O", 0.9497, 0.6501, 0.4561], ["Ho", 0.6956, 0.898, 0.6311], ["O", 0.149, 0.0313, 0.596], ["Al", 0.9474, 0.6622, 0.5848], ["O", 0.755, 0.7387, 0.6743], ["O", 0.9473, 0.4134, 0.8095], ["O", 0.6856, 0.5667, 0.4598], ["Al", 0.9486, 0.2139, 0.7182], ["Ho", 0.7069, 0.3855, 0.8022], ["O", 0.3088, 0.1205, 0.4972], ["Ho", 0.4994, 0.2218, 0.647], ["Ho", 0.4258, 0.3059, 0.5266], ["O", 0.2617, 0.2116, 0.9747], ["Al", 0.7241, 0.7746, 0.8119], ["O", 0.4531, 0.649, 0.9748], ["O", 0.6892, 0.3491, 0.6311], ["O", 0.4743, 0.1461, 0.581], ["O", 0.4935, 0.7784, 0.6559], ["Ho", 0.2634, 0.6133, 0.5277], ["O", 0.7694, 0.2515, 0.4579], ["O", 0.1022, 0.248, 0.7473], ["Al", 0.9705, 0.0174, 0.58], ["O", 0.0736, 0.6988, 0.8127], ["Ho", 0.5898, 0.716, 0.7238], ["O", 0.9917, 0.1266, 0.6682], ["O", 0.8335, 0.7241, 0.7664], ["Ho", 0.9089, 0.0712, 0.8236], ["O", 0.337, 0.5947, 0.8834], ["O", 0.6446, 0.9068, 0.7693], ["O", 0.6667, 0.5149, 0.744], ["O", 0.4777, 0.1208, 0.7655], ["O", 0.8435, 0.9476, 0.4575], ["O", 0.1682, 0.6847, 0.9566], ["Al", 0.6764, 0.4582, 0.584], ["O", 0.0543, 0.5776, 0.5445], ["O", 0.8006, 0.164, 0.7487], ["O", 0.8091, 0.095, 0.6069], ["O", 0.0317, 0.9658, 0.7714], ["O", 0.5213, 0.5632, 0.5798], ["Ho", 0.2491, 0.7484, 0.6877], ["O", 0.2066, 0.4222, 0.9415], ["Ho", 0.3623, 0.9615, 0.5562], ["Ho", 0.5306, 0.019, 0.8305], ["O", 0.6518, 0.3364, 0.5422], ["O", 0.7642, 0.8763, 0.9501], ["O", 0.9399, 0.1253, 0.533], ["O", 0.914, 0.8451, 0.5847], ["O", 0.636, 0.0817, 0.9745], ["Ho", 0.586, 0.6149, 0.8894], ["O", 0.0365, 0.8783, 0.9767], ["O", 0.0234, 0.344, 0.4571], ["O", 0.8116, 0.888, 0.848], ["O", 0.6028, 0.8999, 0.5615], ["Ho", 0.1555, 0.4227, 0.6341], ["O", 0.5507, 0.1534, 0.4812], ["O", 0.3508, 0.9398, 0.976], ["O", 0.2231, 0.7288, 0.4592], ["Al", 0.182, 0.5774, 0.9133], ["Ho", 0.6148, 0.7068, 0.5262], ["Ho", 0.9291, 0.8173, 0.9063], ["O", 0.114, 0.0335, 0.4592], ["Al", 0.955, 0.5778, 0.8357], ["O", 0.2554, 0.3914, 0.5679], ["Ho", 0.3048, 0.6939, 0.8136], ["Al", 0.1644, 0.089, 0.6523], ["O", 0.9762, 0.3302, 0.5982], ["Ho", 0.8848, 0.5858, 0.7001], ["Al", 0.8603, 0.2577, 0.6362]]}, "definitions": "The barrier for holes is the channel's valence edge less the insulator's, and that for electrons is the insulator's conduction edge less the channel's. By our own rule, the glass's valence edge passes over one filled level for every 20 anions, which in oxides usually puts it 0.2 to 0.7 eV under the highest, and with nitrogen can put it further. Its conduction edge passes over up to as many empty levels that are spread over fewer than ten atoms.", "run_times": ["r²SCAN and HSE06 on the channel's crystal in our DFT code (8 atoms): 9 s on 16 vCPUs (AMD EPYC).", "melt, quench and vibrations of the glass with PET-MAD, 6 runs (105 atoms): 2,509 to 5,559 s each on 4 vCPUs (AMD EPYC).", "r²SCAN relaxation of the glass in our DFT code, 6 runs (105 atoms): 148 to 268 s each on 16 vCPUs (AMD EPYC, Intel Xeon).", "levels of the glass in our DFT code, once with HSE06 and twice with dielectric-dependent PBE0, 6 runs (105 atoms): 164 to 646 s each on 16 vCPUs (AMD EPYC, Intel Xeon).", "melt and quench of the insulator on the channel with PET-MAD, 10 runs (235 atoms): 558 to 3,200 s each on 16 vCPUs (AMD EPYC, Intel Xeon).", "r²SCAN relaxation of the stack in our DFT code, 10 runs (235 atoms): 97 to 312 s each on 16 vCPUs (AMD EPYC, Intel Xeon)."]}